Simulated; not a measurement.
{"formula": "C12H13N5O2S", "space_group": "P-1", "property": "Bader charges", "method": {"name": "r²SCAN+rVV10, with Bader's analysis of the density", "program": "our DFT code", "known_error": "In our tests on over 100 crystals, our DFT code's and VASP's mean charges of an element differed by 0.01 e in the median, and by about 0.3 e at most, in perchlorates, where our DFT code's match a calculation with all the electrons."}, "notes": ["Sites are numbered by element in the order of the structure's list, and are given only where an element's atoms differ by 0.05 e or more.", "A Bader charge is not an oxidation state: in a salt it's usually smaller, and in an alloy it also counts how the atoms share the space.", "Our own script averages the atoms' charges, and gives any maximum of the density on a bond between two like atoms of a non-metal or metalloid to those atoms.", "The remaining notes are on the crystal's structure and ground state.", "In a crystal of molecules, the gap in r²SCAN+rVV10 was typically 35 to 45% narrower than by G₀W₀ in our tests."], "values": {"mean_charges_e": {"C": 0.48, "H": 0.16, "O": -1.2, "N": -1.1, "S": 0.06}, "charges_of_unlike_sites_e": {"C1": -0.04, "C2": -0.01, "C3": -0.04, "C4": 2.16, "C5": 0.44, "C6": -0.04, "C7": 1.05, "C8": -0.03, "C9": 0.73, "C10": -0.04, "C11": -0.01, "C12": 1.63, "H1": 0.06, "H2": 0.09, "H3": 0.49, "H4": 0.08, "H5": 0.05, "H6": 0.05, "H7": 0.04, "H8": 0.05, "H9": 0.03, "H10": 0.52, "H11": 0.04, "H12": 0.52, "H13": 0.03, "O1": -1.15, "O2": -1.25, "N1": -1.3, "N2": -1.22, "N3": -0.73, "N4": -1.36, "N5": -0.87}, "mean_basin_volumes_Å3": {"C": 8.9, "H": 5.8, "O": 15.5, "N": 14.0, "S": 31.8}}, "structure": {"cell": {"a": 5.696, "b": 9.569, "c": 12.122, "alpha": 90.76, "beta": 91.58, "gamma": 102.55}, "sites": [["C", "2i", 0.0414, 0.0803, 0.1559], ["C", "2i", 0.0276, 0.9583, 0.737], ["C", "2i", 0.0764, 0.9418, 0.3184], ["C", "2i", 0.0861, 0.484, 0.2336], ["C", "2i", 0.1466, 0.4221, 0.897], ["C", "2i", 0.2109, 0.0189, 0.1052], ["C", "2i", 0.207, 0.8946, 0.6839], ["C", "2i", 0.2444, 0.88, 0.2668], ["C", "2i", 0.2603, 0.3831, 0.3942], ["C", "2i", 0.3119, 0.9184, 0.16], ["C", "2i", 0.3049, 0.3156, 0.8981], ["C", "2i", 0.4519, 0.7638, 0.6553], ["H", "2i", -0.0199, 0.3832, 0.9399], ["H", "2i", 0.0273, 0.9142, 0.4023], ["H", "2i", 0.0188, 0.5134, 0.3963], ["H", "2i", 0.0382, 0.8413, 0.8863], ["H", "2i", 0.2366, 0.5256, 0.9332], ["H", "2i", 0.2633, 0.0485, 0.0221], ["H", "2i", 0.2085, 0.2131, 0.8626], ["H", "2i", 0.3251, 0.8031, 0.3106], ["H", "2i", 0.3581, 0.3002, 0.9835], ["H", "2i", 0.3974, 0.3636, 0.2451], ["H", "2i", 0.445, 0.8718, 0.12], ["H", "2i", 0.4312, 0.1293, 0.4943], ["H", "2i", 0.467, 0.3547, 0.852], ["O", "2i", 0.0866, 0.4447, 0.7822], ["O", "2i", 0.1961, 0.4398, 0.1605], ["N", "2i", 0.1262, 0.4701, 0.3453], ["N", "2i", 0.2961, 0.7866, 0.7288], ["N", "2i", 0.3, 0.9381, 0.5875], ["N", "2i", 0.4065, 0.3331, 0.3257], ["N", "2i", 0.4538, 0.8511, 0.5694], ["S", "2i", 0.2339, 0.3484, 0.5282]], "relaxed_in": "r²SCAN+rVV10", "starting_structure": "a measured one from the Crystallography Open Database"}, "ground_state": {"method": "r²SCAN+rVV10", "program": "our DFT code", "energy_above_hull_meV_per_atom": 192, "magnetic_order": "none"}, "notes_on_the_results": {"notes": ["The basins leave out 2% of the cell, where the density is under 0.001 electrons per bohr³."]}, "run_times": {"this_property": ["Our DFT code, r²SCAN+rVV10 single point with Bader charges (66 atoms, 60 k-points): 43 s on 16 vCPUs (AMD EPYC)."]}}